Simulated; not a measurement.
{"formula": "CeYH2Br4", "space_group": "P-6m2", "property": "electric field gradients and quadrupole couplings", "method": {"name": "r²SCAN+rVV10", "program": "dft", "known_error": "In our tests on 74 crystals, none a known magnet or with a U, 83 quadrupole couplings lay typically 10% from the measured ones, but small ones can be far off, and in four salts with nearly degenerate d orbitals Fe's Mössbauer splittings were mostly 1.6 to 3 times too large."}, "notes": ["The gradients are for atoms at rest. Vzz is the tensor's principal value of largest size. A coupling is the size of eQVzz/h, for the isotope's tabulated quadrupole moment Q (Stone, IAEA, INDC(NDS)-0833, 2021). A site's number counts its element's sites in the structure's order.", "Spin–orbit coupling is left out, which can move the gradients at and beside Ce. In our tests it moved some heavy elements' by next to nothing, and Bi's in Bi₂Se₃ by over half.", "The gradients are those of the magnetic state, whose order, uneven filling of the orbitals or slight distortion can give a site a gradient or an asymmetry that the structure's symmetry forbids. Where it makes a site's atoms differ, the largest is given. An NQR line leaves out the hyperfine field of that order, which would split it.", "Our tests had no ²H.", "The remaining notes are on the crystal's structure and ground state.", "r²SCAN leaves the 4f electron of trivalent Ce at the Fermi level, which can make an insulator a metal. A partly filled 4f shell has several states in r²SCAN, and a calculation can end in one that is up to 0.1 eV per atom above the lowest.", "r²SCAN+rVV10 can choose the wrong magnetic order, or give one to a crystal that really has none."], "caution": "The crystal's structure or ground state is in some doubt; see the notes after the results.", "values": {"sites": {"Ce": {"Vzz_1e21_V_per_m2": null}, "Y": {"Vzz_1e21_V_per_m2": 4.69, "asymmetry": 0.03}, "H1": {"Vzz_1e21_V_per_m2": -0.47, "asymmetry": 0.04, "isotope": "2H", "quadrupole_coupling_size_MHz": 0.033, "highest_NQR_line_MHz": 0.025}, "H2": {"Vzz_1e21_V_per_m2": -0.42, "asymmetry": 0.01, "isotope": "2H", "quadrupole_coupling_size_MHz": 0.029, "highest_NQR_line_MHz": 0.022}, "Br1": {"Vzz_1e21_V_per_m2": 1.89, "asymmetry": 0.05, "Vzz_axis": "along c", "isotope": "79Br", "quadrupole_coupling_size_MHz": 14.1, "highest_NQR_line_MHz": 7.05}, "Br2": {"Vzz_1e21_V_per_m2": 3.95, "asymmetry": 0.1, "Vzz_axis": "along c", "isotope": "79Br", "quadrupole_coupling_size_MHz": 29.5, "highest_NQR_line_MHz": 14.8}}}, "structure": {"cell": {"a": 3.924, "c": 13.985}, "sites": [["Ce", "1a", 0, 0, 0], ["Y", "1b", 0, 0, 0.5], ["H", "1c", "1/3", "2/3", 0], ["H", "1f", "2/3", "1/3", 0.5], ["Br", "2h", "1/3", "2/3", 0.3658], ["Br", "2i", "2/3", "1/3", 0.1418]], "relaxed_in": "r²SCAN+rVV10", "starting_structure": "a calculated one from the Open Quantum Materials Database"}, "ground_state": {"method": "r²SCAN+rVV10", "program": "dft", "energy_above_hull_meV_per_atom": 12, "magnetic_order": "antiferromagnetic", "kind_of_order_is_decided_in_this_method": false}, "notes_on_the_results": {"notes": ["In 10²¹ V/m², Vzz comes out as +9.11 (asymmetry 0.12) at Ce. That isn't given as a value, since the f shell may be partly filled, and this calculation can't be relied on for which of its orbitals are filled.", "By Löwdin's projections, Br1's p orbital along the axis of Vzz holds 1.78 electrons, and the two across it 1.79 each on average; Br2's p orbital along the axis of Vzz holds 1.75 electrons, and the two across it 1.78 each on average. These counts move charge from anions to cations, so they compare only between sites with like neighbours, and to about 0.03 electron. In our tests an imbalance of under 0.2 electron followed the gradient poorly.", "The remaining notes are on the crystal's structure and ground state.", "The magnetic order is undecided, since the states that were compared may fill their orbitals differently.", "Beside the open 4f shell of trivalent Ce, the gap in r²SCAN+rVV10 usually opens at the 4f levels, and one of this size was typically a third of HSE06's in our tests."]}, "run_times": {"this_property": ["r²SCAN+rVV10 single point with electric field gradients (32 atoms, 144 k-points, spin-polarised): 3.8 min on 16 vCPUs (Intel Xeon).", "r²SCAN+rVV10 single point (32 atoms, 144 k-points, spin-polarised): 5.4 min on 16 vCPUs (Intel Xeon).", "Together these used 2.4 vCPU-hours."]}}